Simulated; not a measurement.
{"film": "amorphous In–Zn oxide (In:Zn = 1:3)", "defect": "an oxygen vacancy", "method": "Plane-wave PAW DFT in VASP 6.6.1, with the potentials In_d, Ga_d_GW, Zn, O and H, at 450 eV, in a periodic amorphous cell of about 72 metal atoms, made self-consistent at the one k-point (¼, ¼, ¼). Each run begins with a rough one in PBEsol, which in a charged cell gives a BRMIX warning, as it starts from neutral atoms. Every run is a single point at a structure that r²SCAN relaxed in our DFT code, in a cell that a learned potential had quenched. A defect's structure is a minimum from a search about one site. It needn't be the lowest there, nor its charge the stable one. The cell has one defect for about 100 O, and a uniform background cancels any charge. Its O are matched to the perfect film's by the least movement, which also names any vacant site, and a distance from the defect is from the nearest of that site and its H. r²SCAN and LAK are meta-GGAs, and HSE06 is a screened hybrid. A hyperfine coupling, as ESR or ENDOR sees it, is between the cell's one unpaired electron and a nucleus, with the atoms at rest, scalar relativity and no spin–orbit coupling. It has an isotropic (Fermi contact) part and a dipolar one, and its principal values include both. The core's polarisation is included for O, and left out for the metals. The nuclear g-factors are 5.586 for ¹H, −0.758 for ¹⁷O, 1.231 for ¹¹⁵In, 1.344 for ⁶⁹Ga and 0.350 for ⁶⁷Zn, from PySCF's table. An atom's spin is that within its own sphere, so the atoms' spins add up to less than one, and H's small sphere holds only about 37% of a neutral H atom's. The spread is the share of the atoms over which the spin lies, by the participation ratio of their spins' sizes. The pattern's standard deviation is that in field of all the ESR lines together, resolved splittings included, from the couplings of all the cell's In, Ga and H, taken as those isotopes, over all directions, at a g of 2 and in a much greater field. It isn't one line's width, and where one nucleus gives most of it, ESR may see separate lines. In, Ga and Zn count as bonded to O within 2.65, 2.35 and 2.5 Å, and to H within 2.45, 2.2 and 2.25, and H to O within 1.3.", "film's_making": "The film is modelled by 7 cubic, periodic and stoichiometric cells of 153 atoms, with no surface and no hydrogen of their own. A learned potential cooled each from a melt, at 30 K/ps from 1,900 to 700 K, at no pressure. Most compositions were cooled more slowly, but those like this one then tend to crystallise. 3 more of this film's cells were dropped for beginning to crystallise. r²SCAN relaxed the cells to zero pressure, though a cube keeps a shear stress of about 1 GPa, and aged them: it put a vacancy (neutral, and +2) or a proton at each O, or a hydride beside each metal atom, relaxed, undid that and relaxed again, and kept any form that was over 0.04 eV lower with no O–O or metal–metal bond. A wider search can still find lower ones. A sputtered or ALD film isn't made so, and its structure may differ.", "known_errors": "Such a form is almost never the stable one, and many sites have none. Of about 2,100, 99% lay over the mean of the two neighbouring charges in HSE06, and a neutral H atom by 1.7 to 3.2 eV. In eight small radicals in r²SCAN, each element's largest principal values were on average within 3% of those of PySCF with all electrons. In another, whose spin lies in a p orbital of O, r²SCAN's isotropic part there was 50% too large, and HSE06's 4%. At a Zn with spin in its d shell, the core's term that is left out can exceed the isotropic coupling. In six defects' cells in r²SCAN, four k-points moved the largest isotropic coupling by at most 3%, though in three the gap closed, so a larger cell, which wasn't tried, might not hold the electron so. LAK's and HSE06's values are at r²SCAN's structure, and would differ at their own. No second code has repeated a film.", "lab_check": "Against the largest principal values at ten nuclei, of interstitial Zn in ZnSe, H in CaF₂, muonium in MgO and the radicals ZnH, GaO and InO, HSE06's median miss was 5%, with eight within 30%, which passes our bars of 15% and three quarters. r²SCAN's was 5%, and LAK's 6%. But the only Ga and In among them, in GaO and InO, were 46 and 68% too small in HSE06, 30 and 44% in r²SCAN, and 10 and 12% in LAK. We found no measured coupling of a vacancy, or in a film.", "series": "Hyperfine couplings: oxygen vacancies in amorphous In–Zn oxide (In:Zn = 1:3)", "cell": {"name": "cell 5, site 72", "atoms_with_no_defect": "In18 Zn54 O81", "side_Å": 12.4, "film's_density_g/cm³": 6.03}, "charge": "+1", "metals_about_the_vacant_site_in_the_perfect_film": "Zn4", "atoms_within_4_Å_of_the_defect_or_described_below,_by_their_numbers_in_this_cell,_xyz_in_Å": "the vacant site: 0.00 0.00 0.00; Zn 37: 1.34 -0.08 1.36; Zn 59: 0.97 1.36 -1.27; Zn 39: -2.19 0.20 0.60; Zn 50: 0.68 -2.09 -0.87; O 102: 1.06 -0.64 -2.13; O 151: 1.05 2.96 -0.02; O 119: 0.90 -1.27 2.84; O 79: -2.32 -1.18 1.97; O 133: -3.08 0.80 -0.97; O 74: 3.27 -0.01 0.81; O 135: -0.21 1.86 -2.83; O 126: 1.96 -2.80 0.35; Zn 56: -0.42 -0.04 -3.42; O 114: 1.83 1.31 2.67; O 140: -2.39 1.69 1.94; O 146: -0.74 -3.29 -1.40; Zn 58: -2.38 -2.29 -1.80; Zn 52: -0.96 -1.41 3.36; O 112: 2.85 1.82 -1.68; O 143: -2.19 -0.91 -3.12", "about_this_form": ["This form is a minimum in r²SCAN, but not in HSE06. Relaxing it in HSE06 in our DFT code led to another structure, with a move of 0.8 Å and a formation energy about 0.3 eV lower, whose highest electron lies in the conduction band. All values here, HSE06's included, are at r²SCAN's structure.", "In r²SCAN this form's highest filled level lies over the conduction edge or within 0.6 eV of it, so in a larger cell the band may take its electrons."], "electrons": "one more than O²⁻, OH⁻, H⁻ and H₂ need", "spin's_spread": {"r²SCAN": 0.102, "LAK": 0.095, "HSE06": 0.081}, "atom_with_the_most_spin_in_its_sphere": {"r²SCAN": "Zn 37", "LAK": "Zn 37", "HSE06": "Zn 37"}, "nuclei,_which_are_any_H_and_the_atoms_with_the_most_spin_or_contact_density": [{"nucleus": "⁶⁷Zn of atom 37", "neighbours": "O at 1.95, 1.98 and 2.01 Å; nearest metal Zn at 2.88 Å", "from_the_defect_Å": 1.91, "in_the_perfect_film": "O at 1.96, 1.96, 2.03 and 2.08 Å; nearest metal Zn at 2.90 Å", "moved_from_there_Å": 0.15, "spin_in_s,_p_and_d": {"r²SCAN": "0.058 0.048 -0.003", "LAK": "0.062 0.052 -0.004", "HSE06": "0.063 0.050 -0.002"}, "isotropic_coupling_MHz": {"r²SCAN": 263, "LAK": 270, "HSE06": 277}, "principal_values_MHz": {"r²SCAN": [254, 256, 278], "LAK": [260, 262, 287], "HSE06": [268, 269, 293]}}, {"nucleus": "¹⁷O of atom 102", "neighbours_(and_how_many_O_each_metal_has)": "Zn at 1.96 Å (3 O), Zn at 1.98 Å (4 O), Zn at 2.05 Å (4 O), Zn at 2.18 Å (4 O)", "from_the_defect_Å": 2.46, "in_the_perfect_film": "Zn at 1.88 Å (4 O), Zn at 1.95 Å (4 O), Zn at 1.96 Å (4 O)", "moved_from_there_Å": 0.43, "spin_in_s,_p_and_d": {"r²SCAN": "0.008 0.037 0.000", "LAK": "0.008 0.043 0.000", "HSE06": "0.008 0.035 0.000"}, "isotropic_coupling_MHz": {"r²SCAN": -69.6, "LAK": -70.3, "HSE06": -75.0}, "principal_values_MHz": {"r²SCAN": [-61.9, -62.5, -84.2], "LAK": [-62.7, -63.0, -85.1], "HSE06": [-67.0, -67.7, -90.2]}}, {"nucleus": "¹⁷O of atom 151", "neighbours_(and_how_many_O_each_metal_has)": "Zn at 2.01 Å (4 O), Zn at 2.03 Å (4 O), In at 2.20 Å (5 O), In at 2.32 Å (6 O)", "from_the_defect_Å": 3.14, "in_the_perfect_film": "Zn at 1.97 Å (4 O), Zn at 2.08 Å (4 O), In at 2.17 Å (5 O), In at 2.27 Å (6 O)", "moved_from_there_Å": 0.09, "spin_in_s,_p_and_d": {"r²SCAN": "0.004 0.028 0.000", "LAK": "0.004 0.033 0.000", "HSE06": "0.004 0.026 0.000"}, "isotropic_coupling_MHz": {"r²SCAN": -34.1, "LAK": -35.4, "HSE06": -35.4}, "principal_values_MHz": {"r²SCAN": [-28.7, -28.7, -44.9], "LAK": [-29.6, -29.6, -46.9], "HSE06": [-30.1, -30.2, -46.1]}}, {"nucleus": "⁶⁷Zn of atom 59", "neighbours": "O at 1.98, 2.02, 2.03 and 2.18 Å; nearest metal Zn at 2.92 Å", "from_the_defect_Å": 2.1, "in_the_perfect_film": "O at 2.00, 2.01, 2.04 and 2.08 Å; nearest metal Zn at 2.98 Å", "moved_from_there_Å": 0.15, "spin_in_s,_p_and_d": {"r²SCAN": "0.011 0.012 0.008", "LAK": "0.010 0.011 0.010", "HSE06": "0.014 0.013 0.007"}, "isotropic_coupling_MHz": {"r²SCAN": 50.7, "LAK": 42.9, "HSE06": 58.2}, "principal_values_MHz": {"r²SCAN": [46.6, 49.3, 56.2], "LAK": [38.4, 41.1, 49.1], "HSE06": [54.1, 56.4, 64.2]}}, {"nucleus": "⁶⁷Zn of atom 39", "neighbours": "O at 1.89, 1.96 and 2.01 Å; nearest metal In at 2.86 Å", "from_the_defect_Å": 2.28, "in_the_perfect_film": "O at 1.96, 1.98, 2.05 and 2.09 Å; nearest metal In at 2.99 Å", "moved_from_there_Å": 0.33, "spin_in_s,_p_and_d": {"r²SCAN": "0.007 0.011 0.007", "LAK": "0.004 0.011 0.010", "HSE06": "0.008 0.012 0.006"}, "isotropic_coupling_MHz": {"r²SCAN": 28.9, "LAK": 16.4, "HSE06": 31.3}, "principal_values_MHz": {"r²SCAN": [25.0, 27.5, 34.2], "LAK": [11.9, 14.8, 22.6], "HSE06": [27.4, 29.6, 36.9]}}, {"nucleus": "⁶⁷Zn of atom 50", "neighbours": "O at 1.91, 1.94 and 1.96 Å; nearest metal Zn at 2.97 Å", "from_the_defect_Å": 2.37, "in_the_perfect_film": "O at 1.94, 1.96, 1.98 and 2.05 Å; nearest metal Zn at 2.94 Å", "moved_from_there_Å": 0.41, "spin_in_s,_p_and_d": {"r²SCAN": "0.004 0.006 0.007", "LAK": "0.003 0.005 0.009", "HSE06": "0.006 0.007 0.006"}, "isotropic_coupling_MHz": {"r²SCAN": 19.7, "LAK": 11.3, "HSE06": 23.7}, "principal_values_MHz": {"r²SCAN": [17.2, 17.9, 24.1], "LAK": [8.4, 9.1, 16.3], "HSE06": [21.0, 21.9, 28.3]}}], "ESR_pattern's_standard_deviation_mT": {"whole": {"r²SCAN": 12.7, "LAK": 9.0, "HSE06": 10.9}, "without_the_nucleus_that_adds_most": {"r²SCAN": 10.1, "LAK": 7.0, "HSE06": 7.8}}, "run_times": ["r²SCAN single point with spin, and hyperfine couplings, in VASP (152 atoms): 3,196 s on 16 vCPUs (AMD EPYC).", "LAK single point with spin, and hyperfine couplings, in VASP (152 atoms): 1,845 s on 16 vCPUs (AMD EPYC).", "HSE06 single point with spin, and hyperfine couplings, in VASP (152 atoms): 3,677 s on 32 vCPUs (AMD EPYC)."]}